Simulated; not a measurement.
{"formula": "La4IrSn3", "space_group": "Pmm2", "property": "relaxed structure and formation energy", "method": {"name": "r²SCAN", "program": "dft", "known_error": "On alloys and other crystals with few anions or none in our tests, it missed measured formation enthalpies by 0.05 eV per atom and volumes by 1.5% on average. Its competing phases and elements may have used any of our builds. Put on one zero, their energies agreed within 0.13 meV per atom in nine of ten, but about one magnetic run in fifty ended in another state."}, "notes": ["A learned potential took the relaxation's first steps, and DFT finished it. No distortion of lower symmetry was looked for, except any that an order of spins or orbitals brings, so the crystal may be unstable against one.", "The values with spin–orbit coupling rest on a further run, with no atom moved. All the others leave it out.", "The hull is built from a list of measured and predicted phases of these elements, in the same method. Most of those were relaxed by a learned potential and then loosely by DFT, which in a few left the potential's cell as it was.", "In our tests the cohesive energies of 22 transition metals missed by 0.4 eV per atom on average, and a compound carries its elements' errors in proportion.", "The states at the Fermi level are averaged over about 0.1 eV.", "A label such as La1 counts that element's sites, in the structure's order.", "The formation energy is relative to double hcp La, fcc Ir and grey Sn.", "Our list of phases has no other structure of this formula, so none was compared.", "r²SCAN puts grey tin, the reference for Sn, about 0.1 eV per atom too far below white tin, the metal (against the real difference in Mehl et al., arXiv:2010.07168). So a metal's formation energy can be about 0.1 eV too high for each Sn atom, as our fit to measured intermetallics also finds, with a wide scatter. That changes its energy above the hull only where elemental Sn is a competing phase."], "structure": {"cell": {"a": 4.556, "b": 4.68, "c": 11.355}, "sites": [["La", "1a", 0, 0, 0], ["La", "1b", 0, 0.5, 0.4359], ["La", "1c", 0.5, 0, 0.6822], ["La", "1d", 0.5, 0.5, 0.1883], ["Ir", "1a", 0, 0, 0.2443], ["Sn", "1b", 0, 0.5, 0.7335], ["Sn", "1c", 0.5, 0, 0.3894], ["Sn", "1d", 0.5, 0.5, 0.9078]], "relaxed_in": "r²SCAN", "before_relaxation": {"source": "a calculated one from the Alexandria database", "space_group": "Pmm2", "cell": {"a": 4.559, "b": 4.63, "c": 11.437}, "sites": [["La", "1a", 0, 0, 0], ["La", "1b", 0, 0.5, 0.4418], ["La", "1c", 0.5, 0, 0.685], ["La", "1d", 0.5, 0.5, 0.1927], ["Ir", "1a", 0, 0, 0.2479], ["Sn", "1b", 0, 0.5, 0.7376], ["Sn", "1c", 0.5, 0, 0.3965], ["Sn", "1d", 0.5, 0.5, 0.9119]]}}, "values": {"formation_energy_eV_per_atom": -0.822, "energy_above_hull_meV_per_atom": 92, "cohesive_energy_eV_per_atom": 4.9, "band_gap_eV": 0.0, "states_at_fermi_level_per_eV_per_atom": 0.8, "unenhanced_sommerfeld_coefficient_mJ_per_K2_per_mol_of_atoms": 1.88, "density_g_per_cm3": 7.57, "volume_Å3_per_atom": 30.26, "magnetic_order": "none", "formation_energy_with_spin_orbit_eV_per_atom": -0.819, "band_gap_with_spin_orbit_eV": 0.0, "states_at_fermi_level_with_spin_orbit_per_eV_per_atom": 0.82, "dimensions_of_bonding": 3, "is_polar": true, "nearest_neighbours_Å": {"La–Ir": 2.77, "Ir–Sn": 2.81, "Sn–Sn": 3.02, "La–Sn": 3.19}, "neighbours": {"La1": "1 Ir at 2.77 Å, 6 Sn (4 at 3.43 and 2 at 3.83 Å) and 4 La at 3.90 Å", "La2": "2 Ir at 3.20 Å, 5 Sn (4 at 3.31 and 1 at 3.38 Å) and 2 La at 3.62 Å", "La3": "7 Sn (5 at 3.32 and 2 at 3.47 Å)", "La4": "3 Sn (1 at 3.19 and 2 at 3.27 Å), 4 Ir at 3.33 Å and 6 La (2 at 3.62 and 4 at 3.90 Å)", "Ir": "7 La (1 at 2.77, 2 at 3.20 and 4 at 3.33 Å) and 2 Sn at 2.81 Å", "Sn1": "2 Sn at 3.02 Å and 7 La (4 at 3.32, 1 at 3.38 and 2 at 3.83 Å)", "Sn2": "2 Ir at 2.81 Å (108° apart) and 7 La (2 at 3.27, 4 at 3.31 and 1 at 3.32 Å)", "Sn3": "2 Sn at 3.02 Å and 7 La (1 at 3.19, 4 at 3.43 and 2 at 3.47 Å)"}, "lowest_mixture_of_other_formulas": [{"formula": "La4Sn3", "space_group": "I-43d", "share_of_atoms": 0.438, "formation_energy_eV_per_atom": -0.931, "structure_is_by_analogy": true}, {"formula": "La3IrSn2", "space_group": "Pnma", "share_of_atoms": 0.375, "formation_energy_eV_per_atom": -0.909, "structure_is_from": "Alexandria"}, {"formula": "LaIrSn", "space_group": "P-62m", "share_of_atoms": 0.188, "formation_energy_eV_per_atom": -0.883, "structure_is_from": "the Materials Project"}], "energy_above_that_mixture_meV_per_atom": 92}, "notes_on_the_results": {"notes": ["No lower state came from starting with parallel or opposed spins."]}, "run_times": {"relaxation_and_ground_state": ["The learned potential PET-MAD, first guess at the structure, which DFT may not use (8 atoms): 10 s on 4 vCPUs (AMD EPYC).", "r²SCAN single point, 13 runs (8 atoms): from 20 s (128 k-points, light settings) to 64 s (128 k-points, spin-polarised, light settings) on 4 vCPUs, summing to 9.8 min.", "r²SCAN single point, 4 runs (16 atoms, 64 k-points, spin-polarised, light settings): 24 to 39 s each on 16 vCPUs (AMD EPYC), summing to 2.0 min.", "r²SCAN relaxation, 2 runs (8 atoms): 23 s (168 k-points, 7 steps) and 36 s (384 k-points, 6 steps) on 16 vCPUs (AMD EPYC).", "r²SCAN single point with band energies (8 atoms, 196 k-points, bands at 158 k-points): 15 s on 16 vCPUs (AMD EPYC).", "r²SCAN single point with density of states (8 atoms, 108 k-points, 864-point k-mesh for the density of states): 10 s on 16 vCPUs (AMD EPYC).", "r²SCAN+SOC single point with density of states (8 atoms, 108 k-points, 864-point k-mesh for the density of states): 61 s on 16 vCPUs (AMD EPYC).", "Together these used 1.8 vCPU-hours."]}}